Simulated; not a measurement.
{"formula": "Y6CoS5", "space_group": "C2/m", "property": "orbital make-up of the electronic states", "method": {"name": "r²SCAN, with Löwdin's projections of the states", "program": "our DFT code", "known_error": "In our tests on 61 crystals, our DFT code and VASP agreed within 0.05 eV on a centre and 1 point on a share nine times in ten, but another choice of orbitals often changes a share by 10 to 60% of itself, and typically moves a centre by 0.1 eV, or by 0.3 for an early metal's d and 0.7 for a metal's p."}, "notes": ["Our DFT code projects the states on free atoms' orbitals, made orthogonal by Löwdin's method, and our own script averages over energy, so counts and shares are approximate.", "The remaining notes are on the crystal's structure and ground state.", "r²SCAN can give a metal moments that are too large, or that the real one lacks, and can choose the wrong order."], "structure": {"cell": {"a": 6.845, "b": 11.832, "c": 6.819, "beta": 109.34}, "sites": [["Y", "4i", 0.2357, 0, 0.7613], ["Y", "8j", 0.2371, 0.1578, 0.2378], ["Co", "2a", 0, 0, 0], ["S", "2d", 0, 0.5, 0.5], ["S", "4g", 0, 0.3341, 0], ["S", "4h", 0, 0.1738, 0.5]], "relaxed_in": "r²SCAN", "starting_structure": "a calculated one from the Alexandria database"}, "values": {"filled_shells": null, "shares_at_the_fermi_level_percent": null}, "ground_state": {"method": "r²SCAN", "program": "our DFT code", "energy_above_hull_meV_per_atom": 0, "magnetic_order": "ferrimagnetic"}, "notes_on_the_results": {"notes": ["A run for this analysis departs from the ground state's: a moment differs by 1.00 μB. So one of the two isn't converged, or they are in different states. For that reason its figures, which follow, don't count as the crystal's values. Filled states per atom, of the shells that this analysis covers, with their centre, and in brackets their mean energies around the 10% and the 90% mark: Y 4d, 2.1 electrons at −3.03 eV (−9.52 to −0.17); Co 3d, 7.9 electrons at −1.44 eV (−1.71 to −1.18); S 3p, 4.7 electrons at −4.87 eV (−5.92 to −3.96). Energies are from the Fermi level, and states are counted down to −12 eV, or −17 for Y 4d and S 3p. A shell may have gaps between its marks, and a little weight in a distant band can pull either one far out. The d shell of Y is wide enough to take in part of its neighbours' states, so its count can be too high.", "A run for this analysis departs from the ground state's: a moment differs by 1.00 μB. So one of the two isn't converged, or they are in different states. For that reason its figures, which follow, don't count as the crystal's values. States at the Fermi level, per eV and per atom of each element: Y 4d 0.464, Co 3d 0.314 and S 3p 0.041. So the states there are 72% Y 4d, 8% Co 3d, 5% S 3p and 15% in other orbitals. The d shell of Y is wide enough to take in part of its neighbours' states, so its share can be too high. All the states, of both spins, per eV and atom: 0.323 at the Fermi level. Below it they average 0.852 over 0.3 eV and 0.601 over 1.5 eV, and above it 0.335 and 0.387. Averaged over about 0.1 eV, the curve that gives those means has 0.695 at its own Fermi level, so the figures at the Fermi level depend much on how the states are smeared and sampled. Within 1.5 eV of the Fermi level, and averaged over about 0.1 eV, that density is highest (2.19) at −1.40 eV, and stays above half of that from −1.63 to −1.27 eV, which reaches beyond those 1.5 eV. Unaveraged, it is under 0.002, as in a gap or a very light band, from about −1.27 to −0.72 eV."]}, "run_times": {"this_property": ["Our DFT code, r²SCAN single point with density of states, 4 runs (12 atoms, 1,440-point k-mesh for the density of states, spin-polarised): from 2.3 min (6×6×6 k-mesh) to 6.3 min (900 k-points) on 16 vCPUs (AMD EPYC), summing to 17 min."]}}